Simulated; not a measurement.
{"formula": "CsPbI3", "space_group": "Pnma", "property": "the gap and the moments in a hybrid functional", "method": {"name": "a hybrid functional, starting from the crystal as relaxed in r²SCAN+rVV10", "program": "dft", "settings": {"hybrid": "r2SCANh"}, "run_in": "r²SCANh", "as_run": ["The DFT code calculated the crystal as relaxed in r²SCAN+rVV10, with no atom moved, in r²SCANh, which has 10% exact exchange at every range, with the rest of exchange and correlation from r²SCAN."], "in_general": "Bands and any moments are made self-consistent in the hybrid from the ground state's magnetic order, with atoms held and without spin–orbit coupling. The less a crystal screens, the more exact exchange it needs. In our tests against 125 nonmagnetic solids' measured gaps, HSE06 was mostly nearer where PBE0 gave under 5 eV, which averaged 0.5 too wide. PBE0 was nearer above. Beyond 6.5 eV both fell short. The DFT code gives the levels and the moments, and our own scripts find the band edges among them.", "caveats": ["Spin–orbit coupling, which is left out, may narrow this gap. In our tests on 186 insulators with lead, pooled over methods from PBE and r²SCAN to hybrids and G₀W₀, it took 0.3 eV off the gap in the median, and up to 1.4.", "Two forms have this group. This is the yellow one, and the black perovskite is calculated apart."]}, "notes": ["The DFT code calculated the crystal as relaxed in r²SCAN+rVV10, with no atom moved, in r²SCANh, which has 10% exact exchange at every range, with the rest of exchange and correlation from r²SCAN."], "structure": {"cell": {"a": 10.448, "b": 4.789, "c": 17.746}, "sites": [["Cs", "4c", 0.0836, 0.25, 0.1715], ["Pb", "4c", 0.3396, 0.25, 0.9391], ["I", "4c", 0.1999, 0.25, 0.7862], ["I", "4c", 0.3385, 0.25, 0.5022], ["I", "4c", 0.4669, 0.25, 0.1142]], "relaxed_in": "r²SCAN+rVV10", "starting_structure": "a measured one from the Crystallography Open Database"}, "values": {"band_gap_by_r²SCANh_in_eV": 3.35}, "notes_on_the_results": {"notes": ["Band gap (r²SCANh): 3.35 eV, indirect, from a point near k = (0, 0.17, 0) to the zone-boundary point k = (0.5, 0, 0.5). The least direct gap is 3.39 eV, at a point near k = (0.39, 0, 0). Spin–orbit coupling, which is left out, may narrow this gap. In our tests on 186 insulators with lead, pooled over methods from PBE and r²SCAN to hybrids and G₀W₀, it took 0.3 eV off the gap in the median, and up to 1.4. r²SCAN+rVV10's own gap is 2.82 eV, and its least direct gap is 2.87 eV. Here k is in the reciprocal axes of the conventional cell."]}, "run_times": {"this_calculation": ["r²SCANh single point with band energies (20 atoms, 10 k-points, bands at 9 k-points): 89 s on 32 vCPUs (Intel Xeon)."]}}